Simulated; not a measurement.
{"property": "core-level binding energies and their shifts (XPS)", "surface": "Ru(0001), with a quarter layer of O in hcp hollows (2×2)", "species": "benzotriazole (benzotriazole), adsorbed whole. 1 of its N is bonded to 1 Ru of the surface; 1 of its N is bonded to 2 Ru of the surface.", "structure_from": "r²SCAN+rVV10 in our DFT code relaxed it, after a search with a learned potential. It's the lowest structure found in which the adsorbate stays whole, and its reactions, which may lead lower, weren't searched for. In that functional it lies at -1.91 eV from the clean slab and the free adsorbate.", "series": ["Core levels after adsorption of aromatic rings on Ru(0001), with a quarter layer of O in hcp hollows (2×2), changing the ring", "Core levels after adsorption of benzotriazole on metals with adsorbed O, changing the metal, with its usual cover of O", "Core levels after adsorption of benzotriazole on the metals, nitrides and oxides that meet in selective deposition, changing the surface", "Core levels after adsorption of benzotriazole on Ru(0001), changing how the surface is ended"], "slab": "The slab was cut from the bulk crystal, with 4 atomic layers. The lowest 2 are held at the bulk's places. Here its cell has 64 Ru, 4 O, 6 C, 3 N and 5 H in all, on 1.01 nm², which makes 0.99 of the added species per nm².", "definition": "A binding energy is the energy that takes one electron out of that atom's core shell, with the other electrons relaxed and the nuclei held, as in the main line of an X-ray photoelectron spectrum (XPS). It counts from the Fermi level. For a shift from a gas, the clean face's work function is added. A shift is this line less the other, so that a positive one is a higher binding energy. Its initial-state part is the change in the depth of the shell's Kohn–Sham level without a hole, and its final-state part is the rest, which is negative where the hole is better screened. Satellites, multiplets and vibrations are left out.", "method": "Plane-wave PAW DFT in VASP 6.6.1, in r²SCAN, RPBE and PBEsol, all on that one structure, with a cutoff of 450 eV, real-space projectors, Gaussian smearing of 0.15 eV, a shifted 3×3 mesh, and the Coulomb kernel cut off across the vacuum. The PAW files are Ru, O, C, N_GW and H. Each energy is the difference of two self-consistent total energies, with and without the hole (ΔSCF). The hole is spherical and has no spin, and the rest of the core is frozen. The runs have no spin. The electron goes to the Fermi level. Our own classical correction, for a charge and its mirror image with the calculated dipole, takes out the repulsion of the hole's periodic images. Charges are Bader's, from critic2, and count the hole's own. They're only a rough guide to a shift, since a hole makes its atom's basin swell, and the border between two atoms of one element moves easily. So a species' gain of Bader electrons overstates what the hole draws from the slab, most of all where its atom is bonded to the surface. A bond here is a distance within about 0.4 Å of the sum of two covalent radii.", "scale": "The calculation gives only differences, so each functional is made to match one measured line of each element, which no shift depends on: N 1s at 405.52 eV in NH3 gas (as given by Jana and Herbert, 2023); C 1s at 290.84 eV in CH4 gas (as given by Wang and Chong, 2025); Ru 3d5/2 at 280 eV from the Fermi level in ruthenium (as given by the X-Ray Data Booklet).", "known_errors": "Our lab check was on faces of metals, clean and with atoms or small molecules. r²SCAN missed 19 measured shifts of the substrate's own top atoms by 0.07 eV on average, or 20% of their mean size (RPBE by 0.06 eV and PBEsol by 0.06 eV), and by 0.1 at most, and had the right sign in 15 of the 15 of 0.2 eV or more. It missed 34 binding energies by 0.20 eV on average, or 0.05% (RPBE by 0.26 eV and PBEsol by 0.27 eV), and by 0.7 at most. In a change of those from one species or surface to another it missed by 0.29 eV, or 23% of the changes' mean size. That met our own marks. It had no case like this one, with such a species on this sort of substrate, so these values' errors may be larger. On the molecules by which we chose the PAW files, r²SCAN's shifts differed on average from those of all-electron PySCF, whose whole core relaxes, by 0.04 eV for N (1%; 8 molecules; 0.02 eV in the final-state part alone), 0.05 eV for C (1%; 10 molecules; 0.03 eV in the final-state part alone) and 0.34 eV for Ru (5%; 3 molecules; 0.07 eV in the final-state part alone). In tests on Al, Cu or Ru, a line moved by 0.02 eV on average and 0.07 at most with the holes twice as far apart, at the same coverage (6 holes, in PBEsol); by 0.01 eV on average and 0.02 at most with a finer k-mesh (6 holes, in PBEsol); by 0.04 eV on average and 0.14 at most with a cutoff of 600 eV and exact projectors (6 holes, in r²SCAN). At the top of a tall species the holes' distance moved one by 0.11 eV. No thicker slab of a metal was tested. No shift of a surface species from a free molecule was checked against measurements, and such a one also has the error of the face's vacuum level. The lines are for this coverage, and include the field of the species in the other cells. In three PBEsol tests outside metals, a quarter of the coverage moved a line by 0.14 to 0.37 eV, or 14 to 27% of the species' change to the vacuum level. A line also depends on its structure: bonds 0.02 Å shorter moved one molecule's Hf 4f by 0.22 eV.", "substrate": {"about": "Its own lines are of a hole in a supercell of 96 atoms of the bulk crystal, at the slab's calculated lattice. The scales' crystals have lattices of their own, so even a pure metal's line can differ a little from the one that sets its scale.", "binding_energy_eV": {"Ru 3d5/2": {"r²SCAN": 279.99, "RPBE": 280.0, "PBEsol": 279.99}}, "clean_face's_work_function_eV": {"r²SCAN": 5.21, "RPBE": 5.02, "PBEsol": 5.3}, "work_function_with_the_species_in_r²SCAN_eV": 3.74}, "lines": [{"line": "N 1s", "atom": "N1", "which_is": "N in benzotriazole, bonded to 2 N, and to 2 Ru of the surface", "atoms_like_it_with_itself": 1, "bond_lengths_ang": {"N": [1.35, 1.37], "surface Ru": [2.18, 2.19]}, "height_over_the_clean_face's_outermost_heavy_atom_ang": 0.6, "binding_energy_eV": {"r²SCAN": 400.41, "RPBE": 400.42, "PBEsol": 400.65}, "shifts": [{"from": "free benzotriazole's N bonded to 2 N", "eV": {"r²SCAN": -0.54, "RPBE": -0.56, "PBEsol": -0.27}, "initial-state_part_in_r²SCAN_eV": 2.81, "final-state_part_in_r²SCAN_eV": -3.35}], "in_r²SCAN": {"bader_charge_without_and_with_the_hole_e": [-0.24, -0.5], "species'_gain_of_bader_electrons_with_the_hole": 0.98, "correction_for_the_hole's_images_already_included_eV": 0.0}}, {"line": "C 1s", "atom": "C2", "which_is": "C in benzotriazole, bonded to N and 2 C", "atoms_like_it_with_itself": 1, "bond_lengths_ang": {"N": [1.36], "C": [1.39, 1.41]}, "height_over_the_clean_face's_outermost_heavy_atom_ang": 2.1, "binding_energy_eV": {"r²SCAN": 285.37, "RPBE": 285.31, "PBEsol": 285.43}, "shifts": [{"from": "free benzotriazole's C bonded to N and 2 C (the one at 291.17 eV in r²SCAN, 1.38, 1.40 and 1.41 Å from its heavy neighbours)", "eV": {"r²SCAN": -0.59, "RPBE": -0.71, "PBEsol": -0.55}, "initial-state_part_in_r²SCAN_eV": 1.87, "final-state_part_in_r²SCAN_eV": -2.46}], "in_r²SCAN": {"bader_charge_without_and_with_the_hole_e": [0.38, -0.81], "species'_gain_of_bader_electrons_with_the_hole": 0.82, "correction_for_the_hole's_images_already_included_eV": -0.02}}, {"line": "C 1s", "atom": "C3", "which_is": "C in benzotriazole, bonded to N and 2 C", "atoms_like_it_with_itself": 1, "bond_lengths_ang": {"N": [1.36], "C": [1.39, 1.41]}, "height_over_the_clean_face's_outermost_heavy_atom_ang": 2.8, "binding_energy_eV": {"r²SCAN": 285.74, "RPBE": 285.68, "PBEsol": 285.79}, "shifts": [{"from": "free benzotriazole's C bonded to N and 2 C (the one at 291.79 eV in r²SCAN, 1.36, 1.39 and 1.41 Å from its heavy neighbours)", "eV": {"r²SCAN": -0.84, "RPBE": -0.94, "PBEsol": -0.78}, "initial-state_part_in_r²SCAN_eV": 1.68, "final-state_part_in_r²SCAN_eV": -2.52}], "in_r²SCAN": {"bader_charge_without_and_with_the_hole_e": [0.37, -0.81], "species'_gain_of_bader_electrons_with_the_hole": 0.82, "correction_for_the_hole's_images_already_included_eV": -0.04}}, {"line": "N 1s", "atom": "N4", "which_is": "N in benzotriazole, bonded to N and C, and to Ru of the surface", "atoms_like_it_with_itself": 1, "bond_lengths_ang": {"N": [1.35], "C": [1.36], "surface Ru": [2.05]}, "height_over_the_clean_face's_outermost_heavy_atom_ang": 0.7, "binding_energy_eV": {"r²SCAN": 399.04, "RPBE": 399.05, "PBEsol": 399.25}, "shifts": [{"from": "free benzotriazole's N bonded to N and C", "eV": {"r²SCAN": -0.93, "RPBE": -0.97, "PBEsol": -0.7}, "initial-state_part_in_r²SCAN_eV": 2.67, "final-state_part_in_r²SCAN_eV": -3.6}], "in_r²SCAN": {"bader_charge_without_and_with_the_hole_e": [-0.71, -0.84], "species'_gain_of_bader_electrons_with_the_hole": 0.94, "correction_for_the_hole's_images_already_included_eV": 0.0}}, {"line": "N 1s", "atom": "N5", "which_is": "N in benzotriazole, bonded to H, C and N", "atoms_like_it_with_itself": 1, "bond_lengths_ang": {"H": [1.01], "C": [1.36], "N": [1.37]}, "height_over_the_clean_face's_outermost_heavy_atom_ang": 1.9, "binding_energy_eV": {"r²SCAN": 400.51, "RPBE": 400.48, "PBEsol": 400.57}, "shifts": [{"from": "free benzotriazole's N bonded to H, C and N", "eV": {"r²SCAN": -1.2, "RPBE": -1.28, "PBEsol": -1.11}, "initial-state_part_in_r²SCAN_eV": 1.63, "final-state_part_in_r²SCAN_eV": -2.83}], "in_r²SCAN": {"bader_charge_without_and_with_the_hole_e": [-0.87, -0.97], "species'_gain_of_bader_electrons_with_the_hole": 0.85, "correction_for_the_hole's_images_already_included_eV": -0.01}}, {"line": "C 1s", "atom": "C6", "which_is": "C in benzotriazole, bonded to H and 2 C", "atoms_like_it_with_itself": 4, "bond_lengths_ang": {"H": [1.08], "C": [1.38, 1.39]}, "height_over_the_clean_face's_outermost_heavy_atom_ang": 2.7, "binding_energy_eV": {"r²SCAN": 283.96, "RPBE": 283.93, "PBEsol": 284.02}, "shifts": [{"from": "free benzotriazole's C bonded to H and 2 C (the mean of 4 such atoms, at 290.61 eV in r²SCAN, which lie from 290.48 to 290.77)", "eV": {"r²SCAN": -1.45, "RPBE": -1.54, "PBEsol": -1.37}, "initial-state_part_in_r²SCAN_eV": 1.16, "final-state_part_in_r²SCAN_eV": -2.61}], "in_r²SCAN": {"bader_charge_without_and_with_the_hole_e": [0.07, -1.25], "species'_gain_of_bader_electrons_with_the_hole": 0.85, "range_of_the_like_atoms'_initial-state_shifts_from_this_one_eV": [-0.02, 0.26], "correction_for_the_hole's_images_already_included_eV": -0.01}}, {"line": "Ru 3d5/2", "atom": "Ru7", "which_is": "surface Ru bonded to 9 Ru, and to N of the species", "atoms_like_it_with_itself": 1, "bond_lengths_ang": {"Ru": "2.56 to 2.75", "species N": [2.05]}, "height_over_the_clean_face's_outermost_heavy_atom_ang": -1.2, "binding_energy_eV": {"r²SCAN": 279.72, "RPBE": 279.75, "PBEsol": 279.76}, "shifts": [{"from": "the substrate's own line", "eV": {"r²SCAN": -0.27, "RPBE": -0.25, "PBEsol": -0.23}, "initial-state_part_in_r²SCAN_eV": -0.28, "final-state_part_in_r²SCAN_eV": 0.01}], "in_r²SCAN": {"bader_charge_without_and_with_the_hole_e": [0.16, -0.15], "correction_for_the_hole's_images_already_included_eV": 0.0}}, {"line": "Ru 3d5/2", "atom": "Ru8", "which_is": "surface Ru bonded to O and 9 Ru, and to N of the species", "atoms_like_it_with_itself": 2, "bond_lengths_ang": {"O": [2.03], "Ru": "2.59 to 2.87", "species N": [2.18]}, "height_over_the_clean_face's_outermost_heavy_atom_ang": -1.1, "binding_energy_eV": {"r²SCAN": 280.07, "RPBE": 280.06, "PBEsol": 280.07}, "shifts": [{"from": "the substrate's own line", "eV": {"r²SCAN": 0.08, "RPBE": 0.07, "PBEsol": 0.08}, "initial-state_part_in_r²SCAN_eV": 0.15, "final-state_part_in_r²SCAN_eV": -0.07}], "in_r²SCAN": {"bader_charge_without_and_with_the_hole_e": [0.33, 0.01], "correction_for_the_hole's_images_already_included_eV": 0.0}}], "agreement_of_the_functionals": {"shifts_whose_sign_they_agree_on": 7, "shifts_whose_sign_they_disagree_on": 0, "other_shifts_within_0.1_eV_of_zero_in_one_or_more": 1, "their_mean_span": "0.16 eV, or 21% of the shifts' mean size"}, "clean_face's_top_atoms'_binding_energies_in_r²SCAN_eV": ["Ru bonded to O and 9 Ru, 1.1 Å deep: 280.10", "Ru bonded to 9 Ru, 1.2 Å deep: 279.49", "Ru bonded to 12 Ru, 3.2 Å deep: 280.20"], "structure": {"about": "In Å, with z along the outward normal. The atoms with lines are numbered, and the rest of the species and the slab's nearest atoms follow.", "cell_ang": [[10.788, 0.0, 0.0], [-5.394, 9.343, 0.0], [0.0, 0.0, 24.0]], "atoms": ["N1 0.00 0.00 0.00", "C2 -1.45 -0.85 1.43", "C3 -0.40 -0.27 2.18", "N4 -1.17 -0.67 0.12", "N5 0.46 0.25 1.26", "C6 -2.52 -1.49 2.05", "Ru7 -1.73 -0.99 -1.83", "Ru8 1.01 -0.90 -1.71", "C -2.52 -1.51 3.43", "C -1.48 -0.93 4.18", "C -0.40 -0.29 3.57", "H -3.33 -2.00 3.96", "H -1.52 -0.97 5.26", "H 0.39 0.15 4.15", "H 1.33 0.74 1.37", "H -3.31 -1.94 1.46", "O 0.99 -2.62 -0.62", "Ru -0.28 1.34 -1.72", "O -4.40 -2.54 -0.61", "Ru -1.71 -2.57 -3.85", "Ru -3.08 -0.19 -3.86", "Ru 2.31 1.34 -1.80", "Ru -0.33 -0.19 -3.87", "Ru 2.31 -0.19 -3.87", "Ru 3.68 -0.98 -1.86", "Ru -2.98 -3.37 -1.76", "Ru -4.42 -0.89 -1.76", "Ru 1.00 -2.53 -3.89", "Ru -3.15 1.32 -1.77", "Ru -0.44 -3.38 -1.76", "Ru 2.43 -3.37 -1.76", "O -1.77 2.17 -0.62", "O 3.70 2.14 -0.59"]}, "run_times": ["the ground state of a slab in VASP, in PBEsol and then RPBE and then r²SCAN (82 atoms): 3,130 s on 16 vCPUs (AMD EPYC).", "a core hole of a slab in VASP, in PBEsol and then RPBE and then r²SCAN, 8 runs (82 atoms): 1,290 to 3,853 s each on 16 vCPUs (AMD EPYC, Intel Xeon)."]}